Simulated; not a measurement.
{"formula": "KF", "space_group": "Fm-3m", "property": "an insulator's quasiparticle gap, as photoemission measures it", "method": {"name": "G₀W₀, starting from the crystal as relaxed in r²SCAN", "program": "dft", "settings": {"start": "r²SCAN"}, "as_run": ["G₀W₀ from r²SCAN, by the DFT code, on the structure that r²SCAN relaxed in the DFT code, with the screening's full dependence on frequency and without spin–orbit coupling or phonons."], "by_quantity": ["band gap, least direct gap: G₀W₀ from r²SCAN"], "in_general": "One step of many-body perturbation theory corrects a starting functional's band edges for screened exchange and correlation. Excitons, phonons and spin–orbit coupling, which usually lower absorption edges, are left out. Started from r²SCAN it averaged 0.1 eV above 24 simple solids' measured gaps, and started from HSE06 0.3, scattering by 0.2. From r²SCAN, shallow filled d levels left gaps too narrow, by 1.4 eV in CuCl and 0.5 in ZnO, probably partly because our basis is incomplete. The DFT code calculates the quasiparticle levels. Our own scripts extrapolate them in plane waves and k-points, interpolate the corrections onto the crystal's denser bands, and for heavy atoms may estimate spin–orbit coupling from its effect in r²SCAN.", "caveats": ["Leaving out phonons usually makes such a gap too wide, but G₀W₀ itself can fall short here, and the two errors then partly cancel: against measured gaps with the phonons' narrowing removed, G₀W₀ from r²SCAN was 0.3 eV too narrow in MgO and 0.9 in LiF."]}, "notes": ["G₀W₀ from r²SCAN, by the DFT code, on the structure that r²SCAN relaxed in the DFT code, with the screening's full dependence on frequency and without spin–orbit coupling or phonons.", "Leaving out phonons usually makes such a gap too wide, but G₀W₀ itself can fall short here, and the two errors then partly cancel: against measured gaps with the phonons' narrowing removed, G₀W₀ from r²SCAN was 0.3 eV too narrow in MgO and 0.9 in LiF."], "structure": {"cell": {"a": 5.318}, "sites": [["K", "4a", 0, 0, 0], ["F", "4b", 0.5, 0.5, 0.5]], "relaxed_in": "r²SCAN", "starting_structure": "a measured one from the Crystallography Open Database"}, "values": {"band_gap_by_G₀W₀_from_r²SCAN_in_eV": 10.66, "least_direct_gap_by_G₀W₀_from_r²SCAN_in_eV": 10.66, "excess_of_the_least_direct_gap_over_the_band_gap_by_G₀W₀_from_r²SCAN_in_eV": 0}, "notes_on_the_results": {"notes": ["Band gap by G₀W₀: 10.66 eV, direct, at Γ. Other k-points, in another valley or along a flat band, lie so near an edge in energy that whether the gap is direct is too close to tell. Taken at face value, the valence band is 0.01 eV lower at a point near k = (0.18, 0.18, 0) than at Γ. Here k is in the reciprocal axes of the conventional cell.", "In r²SCAN, G₀W₀'s two edge states lie 6.91 eV apart. With bare exact exchange in place of r²SCAN's exchange and correlation they would lie 17.9 eV apart, so screening takes back 7.3 eV. The quasiparticles' weights Z are 0.80 at the top and 0.90 at the bottom.", "Convergence: 128 k-points, with the screening and the empty bands cut off at 100 eV, give an unconverged 9.95 eV. Extrapolating the mesh, from 64 and 128 points, changes that by −0.02 eV. Extrapolating the basis, by runs with harder PAW files and cutoffs of up to 600 eV on a coarser mesh, changes it by +0.73 eV. The numerical error is about ±0.10 eV, mostly from the basis."], "on_the_method": {"caveats": ["The numerical error is about ±0.10 eV, mostly from the basis."], "uncertainty_of_the_calculation": {"band gap": "0.1 eV"}}}, "run_times": {"this_calculation": ["G₀W₀@r²SCAN quasiparticle energies with their ground state, 6 runs (2 atoms): from 2 s (2×2×2 k-mesh, 93 bands, 100 eV screening cutoff) to 93 s (2×2×2 k-mesh, 1,263 bands, 600 eV screening cutoff) on 4 vCPUs (Intel Xeon), summing to 2.2 min.", "r²SCAN single point with band energies (2 atoms, 6×6×6 k-mesh, bands at 9 k-points): 1 s on 4 vCPUs (Intel Xeon).", "Together these used 8.7 vCPU-minutes."]}}